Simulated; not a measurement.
{"formula": "Na4GeO4", "space_group": "P-1", "property": "point defect", "of": {"defect": "interstitial H"}, "method": {"name": "r²SCAN supercell at one k-point, searched from several starting structures in PBEsol, corrected for its size, and set against HSE06's band edges", "program": "VASP 6.6.1, with our DFT code for the band edges and the permittivity, and pydefect 0.10.1 for the correction", "known_error": "This sort of defect wasn't checked systematically, but donors' levels deeper than 0.1 eV were 0.4 eV from measured ones on average, and anion vacancies' 0.6 eV; formation energies were 0.5 eV off for Schottky and Frenkel pairs, nearly all in halides, and a like calculation of neutral oxygen vacancies was 0.8 eV off."}, "notes": ["Charges from +1 to −1 were calculated, in a supercell of 72 atoms whose images lie 10.6 Å apart. There, at one mean-value k-point, away from Γ, VASP relaxed eleven defect structures with PBEsol, and then, with r²SCAN, the best at each charge that the defect held. A relaxation stops, often at its first step in the second functional, once it is predicted to gain under 4 meV more in the first or 8 meV in the second, and that gain is counted. One that runs out of steps may have up to 50 meV left. The size correction (after Kumagai and Oba) uses a static permittivity of 5.8 to 7.2 by axis.", "Only its likeliest places were calculated, so a lower one may have been missed. Only the nearest neighbours are listed, so longer bonds may be left out. HSE06 often makes so wide a gap too narrow, by a few tenths of an eV or, in the widest, by over 2 eV, so levels may lie further from one edge or both than is given, and one just inside the true gap may be missed. The edges' error also passes into the formation energies of charged states, and of those with a shallow or localised carrier.", "The remaining notes are on the crystal's structure and ground state.", "The gap in r²SCAN is typically 20 to 30% too narrow, by our tests."], "caution": "Some of these results are doubtful; see the notes after them.", "structure": {"cell": {"a": 5.664, "b": 5.673, "c": 8.563, "alpha": 81.3, "beta": 71.41, "gamma": 68.08}, "sites": [["Na", "2i", 0.0197, 0.2661, 0.4353], ["Na", "2i", 0.1065, 0.7288, 0.1792], ["Na", "2i", 0.2593, 0.2432, 0.013], ["Na", "2i", 0.4483, 0.2399, 0.6038], ["Ge", "2i", 0.343, 0.721, 0.755], ["O", "2i", 0.1401, 0.5305, 0.8047], ["O", "2i", 0.2042, 0.9741, 0.6239], ["O", "2i", 0.3373, 0.4702, 0.3613], ["O", "2i", 0.3518, 0.846, 0.9273]], "relaxed_in": "r²SCAN", "starting_structure": "a calculated one from the Materials Project"}, "values": {"host_band_gap_eV": 4.66, "stable_charges": null, "transition_levels": [{"charges": "+1/0", "above_valence_band_eV": null, "below_conduction_band_eV": null}, {"charges": "0/-1", "above_valence_band_eV": null, "below_conduction_band_eV": null}], "formation_energy_with_fermi_level_at_valence_band_top_eV": {"+1": -1.88, "0": null, "-1": 5.36}, "formation_energy_with_fermi_level_in_mid_gap_eV": 0.45, "growth_for_these_energies": {"favours_the_defect": "most", "chemical_potentials_from_elements_at_0_K_eV": {"H": -0.71}, "in_equilibrium_with": ["H₂ gas at 1000 K and 1 bar"]}, "unpaired_electrons": {"+1": 0, "0": 1, "-1": 0}}, "ground_state": {"method": "r²SCAN", "program": "our DFT code", "energy_above_hull_meV_per_atom": 0, "magnetic_order": "none"}, "notes_on_the_results": {"notes": ["Aligned by the mean electrostatic potential, HSE06's valence-band top lies 0.80 eV below r²SCAN's, and its conduction-band bottom 0.26 eV above r²SCAN's, whose gap is 3.60 eV with the supercell's settings. Unless it is said below, a deep level stays put while those edges move, so its depth changes by that edge's shift.", "The charges' crossing (+1/−1) lies 3.62 eV above the valence-band top.", "At a charge of +1, it has 1 O at 1.05 Å. At a charge of −1, it has 5 Na at 2.07 to 2.41 Å. At a charge of 0 the defect has the localised electron. 33% of its orbital is on one Ge, with 56% in all on four O nearby. The Ge's 4 bonds to O, of 1.76 to 1.87 Å, lengthen by between 0.06 and 0.40 Å. The Ge moves 0.21 Å relative to those neighbours.", "The following capture's numbers are only for information, and aren't settled, since the energy of one of its two charges isn't. At a charge of 0 the defect can capture a hole from the valence-band top, which frees 3.51 eV. The atoms then move, by 4.3 amu^½ Å in mass-weighted distance, and give 2.20 eV to phonons, so the emission peaks at 1.31 eV. Of that relaxation, 0.42 eV is the correction for the cell's size, mostly for the ions' polarisation beyond it. The motion and its forces are only those within the cell. By the forces that set off that motion, the phonons' mean energy is 50 meV, and so the Huang–Rhys factor is 44. That makes the band 0.78 eV wide at half its height in the cold, and 0.90 eV at 300 K. The two states' parabolas cross 0.19 eV up, which is the classical barrier to capture without light. Any error in HSE06's gap passes into these energies.", "At a charge of 0 the electron is loosely trapped. In our tests such ones came out up to 1.1 eV deeper than in HSE06, so that charge's energy and levels aren't settled.", "These numbers aren't settled, and are only for information. The charges that came out stable are +1, 0 and −1. With the Fermi level at the valence-band top, the formation energy came out at 1.63 eV at a charge of 0. A localised carrier's energy is from an orbital of the distorted cell without it, and moves with its band edge from r²SCAN to HSE06. Counted from the valence-band top, the runs put the level (+1/0) at 3.51 eV and the level (0/−1) at 3.73 eV.", "H₂ is taken as no richer than at 1000 K and 1 bar, and all else is at 0 K. Steam and hydrogen's other gaseous compounds are counted only as solids at 0 K, so in a crystal that hydrogen reduces easily the true formation energy is higher. With the Fermi level less than 1.88 eV above the valence-band top its energy is below zero, so it would form until it had pushed the Fermi level back."]}, "run_times": {"this_property": ["Our DFT code, r²SCAN single point (18 atoms, 48 k-points): 15 s on 4 vCPUs (AMD EPYC).", "Our DFT code, HSE06 single point with band energies (18 atoms, 24 k-points, bands at 2 k-points): 78 s on 16 vCPUs (AMD EPYC).", "Our DFT code, r²SCAN single point with band energies (18 atoms, 75 k-points, bands at 4 k-points): 7 s on 16 vCPUs (AMD EPYC).", "Our DFT code, r²SCAN DFPT Γ-point phonons, permittivity and Born charges with their ground state (18 atoms, 48 k-points, further k-points of its own for the field's response): 52 s on 16 vCPUs (AMD EPYC).", "pydefect, finite-size charge corrections, 14 runs: 2 to 3 s each on 4 vCPUs (Intel Xeon), summing to 29 s.", "Its runs, timed or not, include those on the perfect crystal, and any on an element, but not those behind its hull of competing phases."]}}